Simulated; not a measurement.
{"material": "amorphous Nd₁O₁.₀₉N₀.₂₇ on GaN", "family": "amorphous insulators on GaN and silicon carbide", "design": {"channel": "GaN", "host": "Nd", "guest": null, "share": 0.4, "nitrogen": 0.2}, "what": "band alignment of amorphous Nd₁O₁.₀₉N₀.₂₇ on GaN(0001)", "method": "The line-up is the mean of 10 stacks in r²SCAN, and the insulator's edges are the median of 6 vibrating cells in dielectric-dependent PBE0. All were quenched with the learned potential PET-MAD. The channel's edges are HSE06's, with spin–orbit coupling. The code is our DFT code, but for the channel's lattice and spin–orbit shift and the permittivity, which are VASP's. The interfaces are abrupt, with no interlayer. A stack has a gap if r²SCAN gives it over 0.3 eV at its one k-point. The others are averaged in, and the barriers are unsound if they are the majority. The optical permittivity is from r²SCAN in VASP.", "check_against_measurements": {"summary": "Barriers for holes were compared with 18 photoemission values from three groups, mostly of simple oxides on GaN. A change of insulator within one group's values was 0.63 eV off, against 1.03 eV for predicting no change, but among the metal oxides alone it was hardly better than predicting no change. Barriers for electrons failed the same check (1.6 eV off, no better than no change), and oxynitrides, the interface's own dipole and the other properties are unchecked.", "properties": {"barrier for holes": {"bar": "missed, with an error in a change of 0.63 eV, where 0.5 was allowed and predicting no change gives 1.03", "least_change_taken_as_resolved": "0.65 eV"}}, "failed": {"barrier for electrons": "an error in a change of 1.63 eV, against a bar of 0.50 and 1.60 for predicting no change"}}, "known_limit": "Against 12 measured cases on GaN and SiC, ten of this method's conduction edges were within about 0.8 eV, as often high as low. MgO's was about 3 eV too low, and that of an oxide of Al and Ti 1.5 eV too high. So a change in the barrier for electrons between insulators was no better than predicting none. Where our DFT code holds a lanthanide's 4f shell in the core, it uses pslibrary's PAW files with an added f projector. That projector was set by agreement with VASP, so a repeat in VASP isn't wholly independent.", "caveats": ["The learned potential treated Nd as La. DFT has Nd with its 4f shell in the core, so the edges leave out any 4f levels.", "By our own rule, a cell is partly crystallised if its cations' strongest Bragg peak is over half a perfect crystal's. Glassy ones have 0.15 to 0.4 of it, and some lie between.", "The hybrid's gaps of these glasses can miss those of real films by about 2 eV either way. Silica's is 9.9 eV against a measured 8.9 (Afanas'ev and Stesmans, 2000), and MgO's barriers on GaN are 2.3 eV for holes and 0.1 for electrons, against a measured 1.2 and 2.8 (Supardan and colleagues, 2019)."], "caution": "Some of these results are doubtful; see the notes after them.", "percent_of_stacks_with_a_gap": 90.0, "channel_gap_ev": 3.154, "values": {"electron_barrier_ev": 0.901, "hole_barrier_ev": -0.693, "insulator_gap_ev": 3.363, "density_g_cm3": 6.409, "optical_permittivity": 4.67}, "standard_errors_of_sampling": {"electron_barrier_ev": 0.13, "hole_barrier_ev": 0.127, "insulator_gap_ev": 0.027, "density_g_cm3": 0.036, "optical_permittivity": 0.039}, "partly_crystallised_but_counted_with_the_rest": {"stacks": "5 of 10", "cells_of_the_glass": "0 of 6"}, "definitions": "The barrier for holes is the channel's valence edge less the insulator's, and that for electrons is the insulator's conduction edge less the channel's. By our own rule, the glass's valence edge passes over one filled level for every 20 anions, which in oxides usually puts it 0.2 to 0.7 eV under the highest, and with nitrogen can put it further. Its conduction edge passes over up to as many empty levels that are spread over fewer than ten atoms.", "notes_on_the_results": {"caveats": ["Half or more of this design's stacks partly crystallised, so its mean barriers aren't those of a wholly amorphous insulator."]}, "run_times": ["r²SCAN and HSE06 on the channel's crystal in our DFT code (4 atoms): 11 s on 16 vCPUs (Intel Xeon).", "melt, quench and vibrations of the glass with PET-MAD, 6 runs (97 atoms): 1,545 to 2,560 s each on 4 vCPUs (AMD EPYC).", "r²SCAN relaxation of the glass in our DFT code, 6 runs (97 atoms): 160 to 1,041 s each on 16 vCPUs (AMD EPYC, Intel Xeon).", "levels of the glass in our DFT code, once with HSE06 and twice with dielectric-dependent PBE0, 6 runs (97 atoms): 299 to 508 s each on 16 vCPUs (AMD EPYC).", "melt and quench of the insulator on the channel with PET-MAD, 10 runs (273 atoms): 1,044 to 17,045 s each on 16 vCPUs (AMD EPYC, Intel Xeon).", "r²SCAN relaxation of the stack in our DFT code, 10 runs (363 atoms): 685 to 1,256 s each on 16 vCPUs (AMD EPYC, Intel Xeon)."]}